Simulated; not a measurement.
{"material": "amorphous Hf₄₄Al₂₉Si₁₇Zr₁₀ oxynitride with 19% N", "nominal_atomic_percent": {"Al": 10.76, "Hf": 16.33, "N": 11.95, "O": 50.93, "Si": 6.31, "Zr": 3.71}, "how_its_cells_were_made": "The learned potential PET-MAD-S 1.6 cooled 6 melts of about 99 atoms (starting temperature 4000 to 4500 K) at 89 to 99 K/ps, with its pressure corrected to DFT's, to 45% of their starting temperature, and then to 300 K in a few ps. VASP, in r²SCAN+rVV10 without spin, then relaxed each glass's atoms and volume at 0 K. Springs kept the hot anions from pairing. So fast a quench leaves more disorder than a real glass has, and the composition may really crystallise or unmix.", "cell": "Number 5 of 6. One cell's values scatter about the glass's.", "atoms_in_the_cell": {"Al": 10, "Hf": 17, "N": 12, "O": 51, "Si": 6, "Zr": 4}, "structure": {"method": "A learned potential's quench, last relaxed in r²SCAN+rVV10 by our DFT code.", "cubic_cell_side_angstrom": 10.688, "positions_angstrom": {"Al": [[7.72, 8.03, 2.29], [2.66, 7.42, 9.13], [3.96, 5.68, 7.5], [1.37, 4.28, 6.67], [7.14, 5.76, 7.55], [0.47, 4.02, 3.23], [0.11, 8.71, 2.96], [2.04, 6.29, 1.76], [8.47, 0.46, 3.52], [8.2, 10.56, 9.22]], "Hf": [[10.48, 9.46, 6.32], [8.99, 3.76, 5.24], [3.07, 4.48, 4.58], [0.29, 9.2, 10.05], [6.47, 3.38, 10.08], [5.09, 8.34, 7.98], [10.19, 4.56, 10.64], [0.17, 1.16, 0.96], [2.63, 0.3, 6.86], [5.78, 1.76, 4.92], [3.26, 9.91, 0.43], [5.27, 6.62, 10.65], [6.15, 5.39, 4.71], [8.12, 3.01, 2.14], [9.3, 6.91, 4.93], [5.4, 0.66, 8.75], [4.56, 7.69, 3.02]], "N": [[3.37, 7.42, 7.26], [9.24, 6.15, 9.43], [1.09, 3.35, 5.06], [4.09, 6.26, 4.44], [4.48, 1.48, 6.64], [2.1, 2.03, 7.93], [6.29, 9.81, 7.38], [3.23, 4.17, 6.86], [9.3, 2.22, 4.06], [7.93, 5.68, 5.89], [7.31, 1.59, 8.71], [6.66, 7.04, 8.86]], "O": [[4.96, 3.63, 4.5], [0.99, 5.73, 0.49], [4.39, 8.36, 9.86], [1.69, 7.68, 2.79], [2.09, 8.34, 10.59], [9.77, 0.41, 9.89], [7.48, 4.27, 3.65], [2.52, 0.65, 4.74], [4.55, 0.64, 10.65], [0.9, 7.41, 8.83], [2.55, 10.42, 2.26], [6.48, 2.22, 0.94], [10.12, 10.28, 3.97], [8.23, 3.9, 0.23], [2.02, 4.85, 2.86], [0.99, 2.19, 2.5], [8.88, 8.77, 9.59], [10.04, 7.28, 6.91], [9.41, 2.78, 7.24], [9.01, 1.18, 1.73], [7.16, 2.87, 6.08], [10.65, 9.59, 1.36], [4.76, 0.68, 3.44], [8.4, 8.72, 5.62], [0.16, 2.7, 10.17], [0.31, 8.08, 4.77], [7.38, 0.31, 5.17], [6.98, 1.54, 3.16], [1.81, 9.26, 6.2], [10.08, 5.18, 4.25], [7.36, 7.35, 0.65], [1.57, 0.22, 10.46], [7.33, 4.16, 8.29], [7.54, 9.76, 2.55], [3.8, 5.94, 9.3], [6.49, 7.1, 3.31], [3.82, 6.64, 1.46], [0.68, 10.06, 8.22], [4.91, 9.21, 1.68], [5.55, 5.72, 6.76], [9.97, 4.06, 1.9], [3.74, 9.07, 4.28], [8.86, 10.4, 7.42], [3.79, 10.08, 8.25], [0.37, 4.93, 7.96], [5.6, 4.8, 0.36], [6.8, 10.33, 10.28], [0.4, 0.76, 6.31], [4.73, 2.77, 8.89], [9.28, 7.63, 2.95], [1.7, 5.76, 5.65]], "Si": [[3.38, 10.55, 3.62], [8.08, 7.34, 9.8], [10.44, 6.43, 8.24], [3.67, 2.71, 7.61], [7.61, 9.94, 6.39], [7.8, 2.73, 7.6]], "Zr": [[2.37, 7.57, 5.3], [6.19, 0.27, 1.48], [0.18, 1.45, 8.38], [0.54, 1.47, 4.38]]}}, "density": {"method": "The volume that VASP's r²SCAN+rVV10 gave after the learned potential's quench.", "known_error": "It was 4% from the measured density (root mean square) in 45 oxide glasses and dense films.", "g_per_cm3": 6.56}, "thermal_conductivity": {"method": "Calculated by the harmonic theory of Allen and Feldman, in r²SCAN+rVV10 without spin, by our plane-wave PAW DFT code. That relaxed the cell's atoms again at its volume, to 0.003 eV/Å, and found its force constants by perturbation theory, at 500 eV and Γ. They were interpolated to 4×4×4 wavevectors, with the long-ranged forces of the Born charges. A mode's diffusivity sums its couplings to the others by the heat flux, and we gave that sum's delta function a Gaussian's standard deviation of 1.3 meV, which is four spacings of the lower half of the modes. The modes have Bose–Einstein statistics, and the structure is frozen at every temperature. Anharmonicity, the long free paths of sound waves, any electrons' heat and a film's interfaces are left out.", "known_error": "It usually reads low, and it failed its check on films. For about 55 bulk oxide glasses at room temperature, it gave a median 0.8 of the measured value, and 0.65 to 1.1 for eight in ten. About a quarter of those were measured as diffusivities, which we multiplied by our own heat capacities. For 19 oxide and nitride films the median was 0.8 too, but that range was 0.5 to 1.6, and it predicted the changes between one laboratory's films no better than assuming none. In–Zn and In–Ga–Zn oxides read 0.45 to 0.75, and no oxide of Hf or Zr could be checked. Other temperatures are nearly unchecked, and the cold values can be much lower still, as Si₃N₄'s was at 100 K.", "at_300_k_w_per_m_k": 0.793, "along_x_y_and_z_at_300_k_w_per_m_k": [0.808, 0.788, 0.784], "by_temperature_w_per_m_k": {"100 K": 0.352, "150 K": 0.51, "200 K": 0.634, "250 K": 0.726, "300 K": 0.793, "400 K": 0.88, "500 K": 0.93, "600 K": 0.961}}, "dielectric_response": {"method": "Perturbation theory in r²SCAN+rVV10 by our DFT code, on a shifted 2×2×2 mesh, with the ions' part from the harmonic modes at Γ. One soft mode can dominate that part in a cell.", "known_error": "These weren't themselves checked against measurements. In 356 oxide cells both constants were a median 2% above those of a method in VASP, whose static constant erred by about 25% against measured oxides. That one was 1.6 to 1.8 times too high for five of nine films with much La or Zr, and only 0.4 to 0.6 of the four highest measured constants, those of Nb₂O₅, SrTa₂O₆, LaLuO₃ and a bismuth borate.", "electronic_dielectric_constant": 4.13, "static_dielectric_constant": 17.1, "mean_born_charges_e": {"Al": 3.0, "Hf": 4.77, "N": -2.77, "O": -2.32, "Si": 3.38, "Zr": 5.05}}, "run_times": ["r²SCAN+rVV10 relaxation, perturbation theory with a field and Allen–Feldman sums in our DFT code (100 atoms): 670 s on 16 vCPUs (AMD EPYC)."]}